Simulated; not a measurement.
{"formula": "TiV2Ru5B2", "space_group": "P4/mbm", "property": "electric field gradients and quadrupole couplings", "method": {"name": "r²SCAN", "program": "dft", "known_error": "In our tests on 74 crystals, none a known magnet or with a U, 83 quadrupole couplings lay typically 10% from the measured ones, but small ones can be far off, and in four salts with nearly degenerate d orbitals Fe's Mössbauer splittings were mostly 1.6 to 3 times too large."}, "notes": ["The gradients are for atoms at rest. Vzz is the tensor's principal value of largest size. A coupling is the size of eQVzz/h, for the isotope's tabulated quadrupole moment Q (Stone, IAEA, INDC(NDS)-0833, 2021). A site's number counts its element's sites in the structure's order.", "The gradients are those of the magnetic state, whose order, uneven filling of the orbitals or slight distortion can give a site a gradient or an asymmetry that the structure's symmetry forbids. Where it makes a site's atoms differ, the largest is given. An NQR line leaves out the hyperfine field of that order, which would split it.", "The remaining notes are on the crystal's structure and ground state.", "r²SCAN can give a metal moments that are too large, or that the real one lacks, and can choose the wrong order."], "caution": "Some of these results are doubtful; see the notes after them.", "structure": {"cell": {"a": 9.144, "c": 2.94}, "sites": [["Ti", "2a", 0, 0, 0], ["V", "4g", 0.177, 0.677, 0], ["Ru", "2c", 0, 0.5, 0.5], ["Ru", "8j", 0.0744, 0.2139, 0.5], ["B", "4g", 0.376, 0.876, 0]], "relaxed_in": "r²SCAN", "starting_structure": "a calculated one from the Alexandria database"}, "values": {"sites": {"Ti": {"Vzz_1e21_V_per_m2": -1.21, "asymmetry": 0.03, "isotope": "49Ti", "quadrupole_coupling_size_MHz": 7.23, "highest_NQR_line_MHz": 1.55}, "V": {"Vzz_1e21_V_per_m2": 1.88, "asymmetry": 0.44, "isotope": "51V", "quadrupole_coupling_size_MHz": 2.36, "highest_NQR_line_MHz": 0.496}, "Ru1": {"Vzz_1e21_V_per_m2": -5.73, "asymmetry": 0.33, "isotope": "101Ru", "quadrupole_coupling_size_MHz": 63.7, "highest_NQR_line_MHz": 18.7}, "Ru2": {"Vzz_1e21_V_per_m2": -1.39, "asymmetry": 0.02, "isotope": "101Ru", "quadrupole_coupling_size_MHz": 15.5, "highest_NQR_line_MHz": 4.64}, "B": {"Vzz_1e21_V_per_m2": 0.13, "asymmetry": 0.74, "Vzz_axis": "at right angles to c", "isotope": "11B", "quadrupole_coupling_size_MHz": 0.124, "highest_NQR_line_MHz": 0.067}}}, "ground_state": {"method": "r²SCAN", "program": "dft", "energy_above_hull_meV_per_atom": 80, "magnetic_order": "antiferromagnetic", "kind_of_order_is_decided_in_this_method": false}, "notes_on_the_results": {"notes": ["By Löwdin's projections, B's p orbital along the axis of Vzz holds 0.90 electrons, and the two across it 0.87 each on average. These counts move charge from anions to cations, so they compare only between sites with like neighbours, and to about 0.03 electron. In our tests an imbalance of under 0.2 electron followed the gradient poorly.", "At Ti, V, Ru1 and Ru2, a coarser mesh of k-points may change the gradient by up to a quarter, or by 0.04 × 10²¹ V/m² where it is small.", "The remaining notes are on the crystal's structure and ground state.", "The magnetic order is undecided, since the lowest states are too close to rank with confidence."]}, "run_times": {"this_property": ["r²SCAN single point with electric field gradients, 2 runs (20 atoms, spin-polarised): 2.7 min (352 k-points) and 4.3 min (750 k-points) on 16 vCPUs (Intel Xeon).", "r²SCAN single point (20 atoms, 352 k-points, spin-polarised): 3.6 min on 16 vCPUs (Intel Xeon).", "Together these used 2.8 vCPU-hours."]}}